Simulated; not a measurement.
{"material": "amorphous SiO₂/largely crystalline HfO₂ with an oxide layer of 50% B and 50% Ca, at 10.9×10¹⁴ cations/cm²", "family": "thinner and thicker dipole layers between amorphous silica and largely crystalline hafnia", "design": {"dopant": "B", "codopant": "Ca", "share": 50, "cations": 12}, "added_cations_1e14_per_cm2": {"B": 5.44, "Ca": 5.44}, "method": "Learned potentials made this structure. NEP89 quenched the two films, and PET-MAD relaxed them, and then, with every mass set to 25 u, melted the middle of the stack at 5000 K, held it at 3200 K for 4.5 ps, cooled it to 1400 K in 9 ps and then to 100 K, and relaxed it. r²SCAN at 500 eV (PAW, Γ point, dipole correction) then relaxed it for up to 12 steps, towards 0.12 eV/Å. Atoms tagged 0 stayed where the potentials put them, and those tagged 2 moved as one body. The undoped stacks' and crystalline oxides' values were calculated beforehand in the DFT code, with the same PAW files. A threshold shift is the vacuum step of a blank, which is the same stack with a layer of HfO₂, less this stack's. The blank's layer has as many cations as this one. What HSE06 adds to the blank is taken from a blank with eight. No cell was tested for whether bonds still join the silica to the hafnia.", "check_against_measurements": "At this dose the method failed its check. With La, Al and Y, mean shifts from the blank were 0.37 V off, where predicting no shift gives 0.29, though the three came out in the measured order. From the stack with no layer, which wasn't the check's zero, they were 0.20 V off. The measured values were interpolated or scaled from other doses, and the other elements and quantities are unchecked at this one. No measured shift was compared for B. No measured shift was compared for Ca.", "limits": "There is no silicon channel, gate metal or fixed charge, and the layer was put at the interface by hand. The potentials have no explicit long-range electrostatics. PET-MAD's energies favour large dipoles more than r²SCAN's do, so it probably exaggerates differences between layers. The slab's free faces can set its gap. The melt's height is fixed by an assumed volume for each oxide, which the added thickness mostly repeats.", "note": "This is one small glass. Its step scatters from glass to glass by 0.6 to 1.2 V, depending on the layer, so only the mean of many is a prediction. A state's shares are as the DFT code divides it among the atoms, and another division would give other shares.", "zero_of_the_shifts": "The blank only adds HfO₂ to HfO₂, which should shift nothing, yet its vacuum step lies 0.41 ± 0.05 V from that of the stack with no layer, for an unknown cause. So the zero of these shifts is unsure by about that much, and those from the blank were mostly more negative than the measured ones.", "threshold_shift_of_all_cells_V": {"mean": -0.853, "standard_error": 0.074, "cells": 128, "mean_from_the_stack_with_no_layer": -0.443}, "r2SCAN": {"vacuum_step_hafnia_less_silica_eV": -1.067, "slab_gap_eV": 3.88, "highest_filled_state_shares": {"O": 0.94, "Si": 0.03, "Hf": 0.0, "B": 0.01, "Ca": 0.02}, "lowest_empty_state_shares": {"O": 0.39, "Si": 0.0, "Hf": 0.61, "B": 0.0, "Ca": 0.0}, "threshold_shift_V": -0.341, "largest_force_left_eV_per_angstrom": 0.087, "dopants": {"B": {"effective_coordination_number": 2.95, "oxygen_bond_angstrom": 1.373, "share_of_its_oxygens_on_Si": 0.29, "share_of_its_oxygens_on_Hf": 0.41}, "Ca": {"effective_coordination_number": 5.04, "oxygen_bond_angstrom": 2.352, "share_of_its_oxygens_on_Si": 0.27, "share_of_its_oxygens_on_Hf": 0.5}}, "Si_O_Si_bridges": 44, "oxygens_on_one_Si": 8, "O_O_bonds": 0}, "structure_from_the_learned_potentials": {"cell_angstrom": [10.5, 10.5, 30.0], "elements": "O O Si O O O O O O O Si O O O Si Si O O Si Si O O Si Si O O Si O Si Si O Si Si Si Si Si O Si Si O Si O Si O O O O O Si O O O O O O Si O O O O O O O Si O O Si O O O O O Hf O O Hf O O O O O Hf Hf Hf O Hf O O O O Hf O O O Hf O O Hf Hf O O O O O O O Hf O O O Hf Hf Hf O O O O O O O O Hf O O O Hf Hf Hf O Hf O Hf O O Hf O O O O Hf Hf Hf O O B O B B O O O O Ca O Ca O B O Ca O O B Ca Ca Ca O O B O O O", "tags": "010111010010110100001001011111000111000000000101000011110111110111111000211212212211112222212211112211211212211121122121221121121222211211221221111111111111111111111111111", "positions_angstrom": [[8.918, 8.432, 8.525], [3.583, 0.214, 12.459], [9.775, 1.052, 7.292], [7.632, 10.205, 10.291], [3.145, 8.277, 12.715], [5.536, 1.267, 11.228], [4.837, 8.443, 8.123], [10.232, 2.856, 13.413], [6.283, 1.078, 8.739], [0.777, 1.049, 6.704], [6.664, 8.063, 12.121], [5.702, 6.305, 5.695], [0.913, 0.262, 11.178], [4.922, 6.584, 10.116], [7.134, 6.383, 6.567], [0.667, 8.198, 14.689], [3.78, 4.45, 5.44], [2.109, 9.531, 5.58], [1.842, 8.138, 6.421], [5.511, 2.351, 8.094], [7.353, 8.575, 13.459], [2.535, 3.349, 7.394], [4.111, 5.93, 6.091], [7.993, 3.913, 10.576], [6.579, 3.515, 7.871], [0.27, 8.871, 13.233], [0.569, 1.368, 10.042], [4.033, 5.058, 11.99], [10.37, 9.898, 12.091], [8.45, 8.828, 10.026], [4.159, 5.885, 7.715], [8.142, 3.76, 7.593], [2.794, 3.078, 8.963], [4.358, 1.603, 12.274], [2.754, 4.18, 11.535], [10.439, 3.685, 12.038], [8.94, 2.442, 6.992], [2.239, 0.499, 6.278], [9.228, 8.556, 6.935], [8.087, 7.658, 6.165], [5.133, 6.892, 8.558], [8.111, 5.044, 6.568], [3.501, 2.99, 6.129], [4.367, 2.756, 9.162], [4.866, 2.257, 6.619], [3.212, 2.655, 11.837], [2.849, 6.98, 5.772], [6.534, 4.601, 10.851], [3.508, 9.333, 8.453], [3.264, 0.193, 7.559], [6.653, 6.576, 8.11], [2.259, 8.384, 7.99], [7.52, 7.719, 10.765], [1.327, 4.523, 12.235], [6.689, 1.669, 15.248], [3.853, 9.322, 11.671], [0.204, 7.961, 6.478], [2.47, 4.317, 9.937], [7.771, 2.31, 10.699], [6.035, 6.578, 12.538], [5.43, 8.997, 11.651], [9.994, 8.598, 15.726], [8.663, 4.085, 9.104], [6.817, 1.075, 10.279], [3.41, 9.471, 10.089], [9.059, 4.481, 11.684], [5.403, 5.652, 11.356], [1.946, 1.758, 9.325], [1.782, 1.618, 17.163], [9.102, 10.183, 6.683], [2.8, 1.732, 5.347], [9.939, 0.973, 8.912], [10.28, 7.958, 24.226], [5.072, 10.342, 20.941], [0.119, 4.985, 18.705], [6.779, 2.711, 24.229], [8.5, 4.922, 21.008], [1.532, 4.004, 24.601], [3.28, 1.235, 22.839], [2.11, 7.392, 17.596], [10.278, 9.21, 22.643], [3.28, 2.709, 24.227], [4.886, 1.404, 18.93], [10.439, 9.042, 20.527], [8.528, 10.058, 20.904], [6.324, 4.58, 16.887], [8.53, 1.565, 24.653], [3.28, 6.486, 22.841], [6.781, 6.485, 22.841], [8.528, 9.254, 24.601], [8.53, 5.373, 23.128], [6.955, 7.25, 19.903], [10.281, 6.488, 22.837], [1.529, 1.563, 24.651], [1.391, 1.243, 19.176], [6.749, 1.603, 19.623], [1.76, 7.969, 20.569], [10.215, 3.929, 20.381], [3.28, 7.959, 24.228], [5.029, 1.563, 24.652], [1.513, 10.481, 20.984], [1.086, 6.668, 14.721], [10.279, 1.237, 22.84], [1.428, 5.19, 21.018], [8.023, 1.424, 17.197], [5.03, 6.813, 24.653], [5.268, 6.245, 19.318], [6.779, 9.209, 22.644], [10.279, 3.96, 22.646], [7.456, 9.67, 18.64], [6.694, 9.061, 20.465], [8.638, 1.051, 19.165], [6.781, 7.958, 24.228], [10.056, 7.571, 19.337], [1.542, 2.707, 20.519], [5.026, 4.004, 24.601], [8.526, 4.005, 24.603], [4.799, 2.681, 20.543], [6.78, 1.236, 22.841], [5.092, 6.056, 17.201], [8.532, 6.813, 24.653], [5.03, 0.123, 23.128], [4.604, 8.145, 19.639], [10.386, 10.358, 18.997], [3.279, 3.959, 22.643], [3.205, 3.958, 20.503], [6.898, 3.499, 20.623], [1.528, 0.124, 23.126], [5.069, 5.178, 21.041], [5.029, 5.374, 23.128], [5.029, 9.253, 24.601], [8.528, 0.124, 23.128], [6.779, 3.958, 22.645], [3.284, 5.496, 19.22], [3.275, 9.295, 20.557], [1.528, 9.254, 24.599], [10.178, 2.381, 18.707], [8.709, 2.456, 20.684], [3.28, 9.208, 22.644], [10.28, 2.709, 24.229], [1.383, 6.471, 19.17], [1.529, 5.374, 23.128], [1.528, 6.813, 24.653], [6.57, 4.55, 18.917], [6.851, 1.779, 16.627], [7.758, 5.704, 16.306], [9.873, 1.571, 13.787], [3.169, 8.342, 14.118], [9.828, 1.3, 15.079], [5.765, 3.874, 15.046], [0.086, 2.698, 10.786], [5.408, 10.238, 17.6], [3.32, 9.127, 16.91], [5.031, 2.11, 13.634], [8.39, 10.023, 14.929], [2.255, 3.842, 16.533], [6.601, 9.564, 17.516], [3.165, 0.088, 18.969], [6.32, 7.171, 14.984], [7.022, 8.798, 16.484], [2.165, 9.024, 14.857], [2.51, 2.799, 17.303], [2.766, 5.954, 15.951], [8.913, 7.413, 17.366], [10.478, 2.951, 16.461], [9.476, 0.578, 12.849], [5.823, 2.428, 17.311], [5.803, 2.595, 14.629], [3.301, 2.777, 18.494], [4.121, 7.776, 14.903], [9.737, 8.964, 10.953]]}, "structure_after_r2SCAN": {"cell_angstrom": [10.5, 10.5, 30.0], "elements": "O O Si O O O O O O O Si O O O Si Si O O Si Si O O Si Si O O Si O Si Si O Si Si Si Si Si O Si Si O Si O Si O O O O O Si O O O O O O Si O O O O O O O Si O O Si O O O O O Hf O O Hf O O O O O Hf Hf Hf O Hf O O O O Hf O O O Hf O O Hf Hf O O O O O O O Hf O O O Hf Hf Hf O O O O O O O O Hf O O O Hf Hf Hf O Hf O Hf O O Hf O O O O Hf Hf Hf O O B O B B O O O O Ca O Ca O B O Ca O O B Ca Ca Ca O O B O O O", "tags": "010111010010110100001001011111000111000000000101000011110111110111111000211212212211112222212211112211211212211121122121221121121222211211221221111111111111111111111111111", "positions_angstrom": [[8.918, 8.432, 8.525], [3.546, 0.103, 12.435], [9.775, 1.052, 7.292], [7.645, 10.185, 10.29], [3.23, 8.11, 12.634], [5.519, 1.209, 11.224], [4.837, 8.443, 8.123], [10.171, 2.817, 13.429], [6.283, 1.078, 8.739], [0.777, 1.049, 6.704], [6.689, 7.985, 12.057], [5.702, 6.305, 5.695], [0.931, 0.203, 11.099], [4.885, 6.548, 10.104], [7.134, 6.383, 6.567], [0.803, 8.056, 14.566], [3.78, 4.45, 5.44], [2.109, 9.531, 5.58], [1.842, 8.138, 6.421], [5.511, 2.351, 8.094], [7.462, 8.408, 13.37], [2.535, 3.349, 7.394], [4.111, 5.93, 6.091], [7.985, 3.883, 10.568], [6.579, 3.515, 7.871], [0.435, 8.925, 13.208], [0.574, 1.357, 10.028], [4.033, 4.963, 11.982], [10.411, 9.871, 12.054], [8.455, 8.804, 10.025], [4.159, 5.885, 7.715], [8.142, 3.76, 7.593], [2.794, 3.078, 8.963], [4.308, 1.499, 12.246], [2.736, 4.102, 11.531], [10.412, 3.642, 12.062], [8.94, 2.442, 6.992], [2.239, 0.499, 6.278], [9.228, 8.556, 6.935], [8.087, 7.658, 6.165], [5.133, 6.892, 8.558], [8.111, 5.044, 6.568], [3.501, 2.99, 6.129], [4.367, 2.756, 9.162], [4.866, 2.257, 6.619], [3.176, 2.565, 11.791], [2.849, 6.98, 5.772], [6.508, 4.544, 10.79], [3.508, 9.333, 8.453], [3.264, 0.193, 7.559], [6.653, 6.576, 8.11], [2.259, 8.384, 7.99], [7.502, 7.668, 10.676], [1.328, 4.437, 12.264], [6.843, 1.374, 14.903], [3.882, 9.23, 11.648], [0.204, 7.961, 6.478], [2.451, 4.306, 9.941], [7.762, 2.282, 10.701], [6.046, 6.501, 12.458], [5.472, 8.966, 11.649], [10.149, 8.416, 15.629], [8.663, 4.085, 9.104], [6.812, 1.046, 10.28], [3.428, 9.429, 10.082], [9.04, 4.449, 11.686], [5.375, 5.578, 11.306], [1.942, 1.761, 9.306], [1.803, 1.366, 17.005], [9.102, 10.183, 6.683], [2.8, 1.732, 5.347], [9.939, 0.973, 8.912], [10.273, 7.339, 23.983], [5.061, 9.718, 20.756], [0.147, 4.352, 18.415], [6.772, 2.091, 23.985], [8.507, 4.341, 20.748], [1.525, 3.384, 24.357], [3.272, 0.616, 22.596], [2.058, 6.779, 17.304], [10.271, 8.591, 22.399], [3.272, 2.09, 23.983], [4.896, 0.995, 18.532], [10.446, 8.458, 20.288], [8.531, 9.506, 20.673], [6.482, 4.233, 16.687], [8.523, 0.946, 24.41], [3.272, 5.867, 22.598], [6.774, 5.866, 22.597], [8.521, 8.634, 24.357], [8.523, 4.754, 22.885], [6.824, 6.712, 19.879], [10.273, 5.868, 22.594], [1.521, 0.944, 24.408], [1.326, 0.663, 18.852], [6.73, 1.089, 19.307], [1.781, 7.429, 20.252], [10.199, 3.333, 20.135], [3.273, 7.34, 23.985], [5.022, 0.944, 24.409], [1.5, 9.913, 20.718], [1.122, 6.515, 14.39], [10.272, 0.617, 22.597], [1.399, 4.584, 20.766], [7.965, 0.708, 16.895], [5.023, 6.194, 24.409], [5.231, 5.741, 19.099], [6.772, 8.59, 22.401], [10.272, 3.341, 22.403], [7.482, 9.087, 18.421], [6.687, 8.557, 20.26], [8.604, 0.473, 18.919], [6.774, 7.339, 23.984], [10.04, 6.966, 19.136], [1.586, 2.125, 20.151], [5.018, 3.385, 24.358], [8.519, 3.386, 24.359], [4.779, 2.08, 20.276], [6.773, 0.617, 22.598], [5.2, 5.676, 16.984], [8.525, 6.194, 24.41], [5.022, -0.496, 22.884], [4.501, 7.664, 19.178], [10.354, 9.75, 18.729], [3.272, 3.34, 22.4], [3.229, 3.406, 20.249], [6.881, 2.947, 20.378], [1.521, -0.496, 22.882], [5.068, 4.572, 20.799], [5.022, 4.754, 22.885], [5.022, 8.634, 24.358], [8.521, -0.495, 22.884], [6.772, 3.339, 22.402], [3.286, 5.016, 19.048], [3.266, 8.8, 20.282], [1.52, 8.635, 24.356], [10.096, 1.804, 18.46], [8.682, 1.866, 20.459], [3.273, 8.589, 22.4], [10.273, 2.09, 23.985], [1.374, 5.893, 18.898], [1.522, 4.754, 22.885], [1.521, 6.194, 24.41], [6.554, 4.051, 18.704], [6.935, 1.336, 16.294], [7.94, 5.366, 16.22], [9.887, 1.498, 13.767], [3.288, 8.058, 14.033], [9.905, 1.171, 15.039], [6.126, 3.662, 14.766], [0.078, 2.657, 10.811], [5.478, 9.801, 17.351], [3.591, 8.4, 16.882], [4.924, 1.989, 13.636], [8.54, 9.824, 14.834], [2.315, 3.528, 16.261], [6.67, 9.123, 17.267], [3.186, -0.347, 18.7], [6.458, 6.808, 14.788], [7.114, 8.416, 16.214], [2.345, 8.736, 14.844], [2.597, 2.5, 17.058], [2.752, 5.563, 15.517], [9.025, 7.163, 17.126], [10.551, 2.859, 16.423], [9.501, 0.542, 12.787], [5.953, 2.041, 16.966], [5.96, 2.374, 14.408], [3.526, 2.496, 18.116], [4.22, 7.364, 14.74], [9.72, 8.893, 10.99]]}, "run_times": ["melt and quench of 2 cells with the learned potential PET-MAD, 64 runs (171 atoms): 2,069 to 6,524 s each on 4 vCPUs (AMD EPYC, Intel Xeon).", "r²SCAN relaxation, 128 runs (171 atoms): 123 to 849 s each on 16 vCPUs (AMD EPYC, Intel Xeon).", "HSE06 single point, 4 runs (171 atoms): 473 to 707 s each on 16 vCPUs (AMD EPYC)."]}